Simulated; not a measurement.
{"formula": "AgSc(SO4)2", "space_group": "C2/m", "property": "surface energy and band edges", "of": {"face": "(1 1 0)", "termination": "O, with S at 1.48 Å and O at 1.83 Å beneath it as cut"}, "method": {"name": "r²SCAN on a slab, with HSE06 for the band edges that are marked so", "program": "dft", "known_error": "In our tests on ten faces, ionisation energies were on average 0.4 eV off in HSE06 and 0.8 in r²SCAN, and up to 1.1 and 1.7 too low (MgO), and seven faces' affinities 0.3 and 0.4 eV off on average, and up to 0.9 and 1.2; the surface energy is untested."}, "notes": ["The band edges are the crystal's own, and leave out the face's states in the gap.", "The cut isn't flat, but goes round some atoms.", "The cut breaks 5.5 Sc–O (2.11 Å) bonds per nm², besides 5.5 Ag–O (2.70 Å) contacts, for the two new faces together.", "The slab is bare and stoichiometric. A learned potential (PET-OMat) chose its cut and starting positions, from which r²SCAN relaxed it, with its middle held. A reconstruction may have been missed.", "The remaining notes are on the crystal's structure and ground state.", "r²SCAN puts Cu's and Ag's filled d levels too high, so such a compound's gap is typically 0.8 to 1.5 eV too narrow, and can close."], "structure": {"cell": {"a": 8.398, "b": 5.345, "c": 7.347, "beta": 92.75}, "sites": [["Ag", "2a", 0, 0, 0], ["Sc", "2c", 0, 0, 0.5], ["S", "4i", 0.3458, 0, 0.2738], ["O", "4i", 0.2309, 0, 0.4206], ["O", "4i", 0.2692, 0, 0.0933], ["O", "8j", 0.0507, 0.2745, 0.7004]], "relaxed_in": "r²SCAN", "starting_structure": "a calculated one from the Alexandria database", "slab": {"atoms": 60, "thickness_A": 22.5, "surface_cell": {"a": 4.98, "b": 7.35, "gamma": 92.3}}}, "values": {"surface_energy_J_per_m2": 0.67, "ionisation_energy_eV": 8.78, "electron_affinity_eV": 5.16, "ionisation_energy_hse06_eV": 9.85, "electron_affinity_hse06_eV": 4.61, "gap_at_face_eV": 3.2, "filled_surface_states_above_valence_top_eV": 0.42, "tensile_surface_stress_averaged_over_directions_N_per_m": 0.1, "outer_atoms_move_out_from_slab_middle_A": {"O": -0.09}}, "ground_state": {"method": "r²SCAN", "program": "dft", "energy_above_hull_meV_per_atom": 15, "magnetic_order": "none"}, "run_times": {"this_property": ["The learned potential PET-OMat, first guess at the structure, which DFT may not use (12 atoms): 9 s on 4 vCPUs (AMD EPYC).", "The learned potential PET-OMat, screening and relaxations of candidate slabs, 3 runs (at most 128 atoms): from 2.1 min (1 face) to 13 min (13 faces) on 16 vCPUs, summing to 19 min.", "r²SCAN relaxation in a fixed cell, 6 runs (cell with vacuum): from 30 s (36 atoms, 12 k-points, 9 steps) to 45 s (72 atoms, 8 k-points, 9 steps) on 16 vCPUs (AMD EPYC), summing to 3.9 min.", "r²SCAN single point, 9 runs: from 6 s (24 atoms, 60 k-points) to 42 s (72 atoms, 15 k-points, cell with vacuum) on 16 vCPUs, summing to 3.0 min.", "r²SCAN single point, 3 runs: from 9 s (12 atoms, 72 k-points) to 27 s (36 atoms, 6 k-points, cell with vacuum) on 4 vCPUs, summing to 49 s.", "r²SCAN single point with band energies, 3 runs (cell with vacuum): from 42 s (72 atoms, 8 k-points, bands at 18 k-points) to 56 s (60 atoms, 15 k-points, bands at 29 k-points) on 16 vCPUs, summing to 2.5 min.", "r²SCAN single point with band energies, 2 runs (12 atoms, bands at 1 k-point): 5 s (36 k-points) and 7 s (48 k-points) on 4 vCPUs.", "HSE06 single point with band energies (12 atoms, 36 k-points, bands at 6 k-points): 13 s on 16 vCPUs (AMD EPYC).", "HSE06 single point, 3 runs (6 k-points, cell with vacuum): from 35 s (36 atoms) to 82 s (48 atoms) on 16 vCPUs, summing to 3.1 min.", "Together these used 8.6 vCPU-hours.", "These runs were for 3 cuts of its faces together."]}}